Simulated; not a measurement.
{"formula": "Ba2CuTeO6", "space_group": "P-1", "property": "surface energy and band edges", "of": {"face": "(0 1 0)", "termination": "Ba, with O at 0.36 Å beneath it as cut"}, "method": {"name": "r²SCAN on a slab", "program": "dft", "known_error": "Magnets with a gap are untested, and on ten faces of other crystals ionisation energies were on average 0.8 eV too low in r²SCAN and 0.4 eV off in HSE06, and up to 1.7 and 1.1 too low."}, "notes": ["The slab was started in the crystal's magnetic order, and no other was tried at the face.", "The moments are sizes, for each element's outermost atoms, however deep those lie. Each is within a sphere whose radius is about 0.4 of its atom's shortest bond, so a change in that bond at the face changes the value by that alone.", "The cut breaks 27.6 Ba–O (2.71 to 3.25 Å) and 3.4 Cu–O (2.25 Å) bonds per nm², for the two new faces together.", "The slab's atoms weren't shaken in DFT, so any distortion that orders the orbitals at the face may have been missed. In our tests with a U on six faces whose ions have a choice of orbitals, shaking lowered two surface energies, by 12 and 23%.", "The slab is bare and stoichiometric. A learned potential (PET-OMat) chose its cut and starting positions, from which r²SCAN relaxed it, with its middle held. A reconstruction may have been missed.", "The values leave out spin–orbit coupling.", "The remaining notes are on the crystal's structure and ground state.", "r²SCAN can choose the wrong magnetic order, or give one to a crystal that really has none."], "caution": "The crystal's structure or ground state is in some doubt; see the notes after the results.", "values": {"surface_energy_J_per_m2": 0.72, "ionisation_energy_eV": 4.11, "electron_affinity_eV": 2.92, "gap_at_face_eV": 1.19, "tensile_surface_stress_averaged_over_directions_N_per_m": 0.7, "outer_atoms_move_out_from_slab_middle_A": {"Ba": -0.41}, "moment_within_spheres_of_topmost_atoms_μB": {"Cu": 0.63}, "their_moment_within_spheres_in_the_crystal_μB": {"Cu": 0.64}}, "structure": {"cell": {"a": 5.722, "b": 5.878, "c": 10.138, "alpha": 74.19, "beta": 88.72, "gamma": 61.06}, "sites": [["Ba", "2i", 0.1278, 0.7388, 0.3772], ["Ba", "2i", 0.2929, 0.4345, 0.8517], ["Cu", "2i", 0.3962, 0.1837, 0.2152], ["Te", "1a", 0, 0, 0], ["Te", "1f", 0.5, 0, 0.5], ["O", "2i", 0.1547, 0.6386, 0.1251], ["O", "2i", 0.1622, 0.0957, 0.1268], ["O", "2i", 0.1665, 0.1998, 0.3757], ["O", "2i", 0.328, 0.8826, 0.9105], ["O", "2i", 0.3709, 0.2756, 0.5931], ["O", "2i", 0.3798, 0.7963, 0.6418]], "relaxed_in": "r²SCAN", "starting_structure": "a calculated one from the Open Quantum Materials Database", "slab": {"atoms": 200, "thickness_A": 24.5, "surface_cell": {"a": 10.14, "b": 11.44, "gamma": 88.7}}}, "ground_state": {"method": "r²SCAN", "program": "dft", "energy_above_hull_meV_per_atom": 0, "magnetic_order": "antiferromagnetic"}, "notes_on_the_results": {"notes": ["A calculation of the band edges in HSE06 failed.", "The remaining notes are on the crystal's structure and ground state.", "The crystal's relaxation began in space group C2/m with 20 atoms in the primitive cell, and didn't keep that symmetry.", "Without a U, the gap in r²SCAN of a compound with moments on an open d shell can be several times too narrow."]}, "run_times": {"this_property": ["The learned potential PET-OMat, first guess at the structure, which DFT may not use (40 atoms): 9 s on 4 vCPUs (Intel Xeon).", "The learned potential PET-OMat, screening and relaxations of candidate slabs, 7 runs: from 7 s (at most 96 atoms) to 18 min (at most 200 atoms, 14 faces) on 16 vCPUs (AMD EPYC), summing to 32 min.", "r²SCAN relaxation in a fixed cell, 8 runs (spin-polarised, cell with vacuum): from 4.5 min (120 atoms, 4 k-points, 7 steps) to 13 min (160 atoms, 6 k-points, 8 steps) on 16 vCPUs (AMD EPYC), summing to 69 min.", "r²SCAN single point, 20 runs (spin-polarised): from 15 s (40 atoms, 20 k-points) to 10 min (160 atoms, 9 k-points, cell with vacuum) on 16 vCPUs (AMD EPYC), summing to 66 min.", "r²SCAN single point, 2 runs (spin-polarised, cell with vacuum): 23 min (120 atoms, 60 k-points) and 28 min (160 atoms, 30 k-points) on 32 vCPUs (Intel Xeon).", "r²SCAN single point with band energies, 5 runs (spin-polarised): from 15 s (40 atoms, 12 k-points, bands at 1 k-point) to 17 min (160 atoms, 9 k-points, bands at 14 k-points, cell with vacuum) on 16 vCPUs (AMD EPYC), summing to 58 min.", "HSE06 single point with band energies (40 atoms, 12 k-points, bands at 4 k-points, spin-polarised): 78 s on 32 vCPUs (AMD EPYC).", "HSE06 single point, out of memory (120 atoms, 4 k-points, spin-polarised, cell with vacuum): 99 s on 16 vCPUs (AMD EPYC).", "HSE06 single point (120 atoms, 4 k-points, spin-polarised, cell with vacuum): 11 h on 32 vCPUs (Intel Xeon).", "Together these used 430 vCPU-hours.", "These runs were for 6 cuts of its faces together."]}}